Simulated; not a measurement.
{"title": "A matched pair for the selective deposition of Mo: MoOCl₄, with no inhibitor, on Mo(110) and on SnO₂", "precursor": "MoOCl₄ [tetrachlorooxomolybdenum]", "co-reactant": "H₂ [hydrogen]", "series": ["Selective deposition: each precursor, with no inhibitor, on two surfaces. The first is bare Mo(110), and the second is hydroxylated rutile SnO₂(110), with 4.7 terminal OH and 4.7 bridging OH per nm²", "Selective deposition: MoOCl₄ [tetrachlorooxomolybdenum], with no inhibitor, on two surfaces. The first is bare Mo(110), and the second is each member in turn"], "method": "Plane-wave PAW DFT, on periodic slabs. Learned potentials quenched any glass and proposed the poses and paths, and r²SCAN+rVV10 refined the lowest, so it gives the structures, bond lengths and charges. The other functionals' energies are single points on those structures, with hybrids only where the slab has a gap. A lower pose or path may exist, and only a few sorts of first reaction were searched.", "known_errors": "Such calculations failed our test of whether they predict a measured selectivity. A kinetic rule, which we fixed beforehand, turned their energies into a call of growth on one surface, on the other, or with no selectivity. It was right for 22 of 50 published cases (44%), where always saying “no selectivity” is right for 25. Of the 25 selective cases it got 6 and had 3 backwards, and it called 9 of the other 25 selective. Where all the functionals agreed it was right for 19 of 38. On 24 further cases it got 11, as does that same guess. This tests the slabs, the energies and that rule together, and says nothing of any one energy's accuracy. The simpler comparisons of rates that are given here weren't tested themselves, and neither they nor the methods' agreement should be read as a forecast of whether or where a film grows. Each surface is one small, ideal patch, which is taken to stay as it is. A rate is that of the most reactive site that was found, however scarce, so a face with few such sites can seem as reactive as one with many. Steps, grain boundaries, dirt, later reactions, the precursor's decomposition in the gas and the growth of nuclei are left out, so a ratio of first steps' rates isn't a film's selectivity. This method's transition states missed our check against measurements: r²SCAN+rVV10 put 18 of 19, mostly of small molecules on silicon and metals, lower against the gas than experiments do, and was off by 0.38 eV on average (76% of their mean size, or 3.7 decades in a rate at 250 °C), and rev-vdW-DF2 by 0.30 eV (59%). A second check judged r²SCAN+rVV10's mean errors by pass marks that we fixed beforehand. Its measurements are mostly of small molecules, and its desorptions mostly of weakly bound ones, near 200 K. The 55 free-energy barriers to desorption from metals were 22% off, mostly too high, which passes, but is no better than guessing one value for all (rev-vdW-DF2 was 30% off, mostly too low, and misses). Without Au and Ag r²SCAN+rVV10's error is 32%, which would miss. The 31 on bare oxides and graphite were 18% off, which passes (rev-vdW-DF2 was 29% off, and misses). The 20 prefactors of desorption were 1.5 decades off, mostly too high, which only just passes, but is no better than guessing one value for all. The 16 free-energy barriers to a first reaction on metals were 26% off, mostly too low, which misses (rev-vdW-DF2 was 26% off, mostly too low, and misses). The 14 free-energy barriers to a layer's decomposition on metals were 51% off, mostly too high, which misses, and is no better than guessing one value for all (rev-vdW-DF2 was 50% off, and misses). The worst was four times too high, in a perfect layer that left its fragments no free site, and 3 more layers gave no value. The 10 chances that a precursor reacts at a collision were 4.2 decades off, too high in 8, which misses, and is no better than guessing one value for all (rev-vdW-DF2 was 4.0 decades off, too high in 8, and misses). About half of those references are our estimates from the dose that saturates a face, whereas the calculation is for its best site. The 12 chances that H₂ or CH₄ reacts at a collision with a metal were 1.6 decades off, too high in 12, which passes (rev-vdW-DF2 was 1.0 decades off, too high in 10, and passes). The 43 full layers' densities were 27% off, which misses. On metals the outcome was right for 42 of 43 molecules that react on heating, and 18 of 27 that leave whole, which misses. Another 5 of its slowest cases hadn't ended. No rate was checked for a precursor of Mo, Ru or Hf, on a native oxide, or for any precursor on a layer.", "definitions": "Energies are electronic ones, in eV, with no zero-point term. A binding energy, a top and a reaction energy count from the surface and the molecule apart, and are negative where they lie lower. A reaction's top is its highest saddle, or what stands in for one, and its products may lie higher still. Its barrier is that top above the whole molecule's bound state, as it's given. No barrier was searched between that state and the gas or a path's start, so the desorption barrier is taken as the binding's size. A reaction's values are those of the site where its path was followed, and its product may lie lower at another. A table of the fastest reaction's rates takes each method's own fastest at each temperature. A star marks what is bound to the surface, and ·H a molecule or ligand that has taken up a hydrogen.", "rates": {"about": "Rates are by transition-state theory, from each named method's energies on r²SCAN+rVV10's structures, with a value for each temperature. The spread is the range of the methods' logarithms. rev-vdW-DF2 and optB88-vdW are close kin, so their agreement shows little. Gases are ideal, with their translation, rigid rotation, symmetry number and spin. Calculated vibrations are r²SCAN+rVV10's harmonic ones, of the whole molecule and of the surface's light atoms that it engages. A small imaginary one counts as real, and any under 50 cm⁻¹ is raised to that. Estimated vibrations come from a rule of ours, which turns a gas's rigid motions into soft vibrations and is fitted to calculated ones, so their prefactors are only typical ones. On 919 calculated states, most of them outside that fit, it misses the free energy's thermal part by 12% on average (about 13-fold in a rate at 280 °C), and by far more with bulky ligands, so it's shifted to match a like calculated state where there is one. Every site is taken to cover 0.2 nm², to match the calculated one, to ignore its neighbours and to trap each molecule that strikes it while it's empty. Desorption follows from that by detailed balance. “At once” marks a constant over kT/h, about 10¹³ s⁻¹, where this theory fails and no spread is given. A reaction's rate is how fast an unreacted site is converted for good, if that were its only reaction. A product can fall back until its by-product leaves, or until a further step uses it up, which is assumed to take a second. Only the time that a site spends unreacted is counted, so a rate can exceed that step's. An H atom that splits off an arriving molecule on a metal is assumed not to return. The rate includes the wait for a molecule, so it can't exceed the collisions, and methods that all reach that limit may still differ on the barrier. Tunnelling, other conformers and a weakly bound molecule's free gliding are left out, so the spread isn't the whole error. These are single steps on an ideal face, and not rates of growth.", "celsius": [250, 400, 550], "pressures_Pa": {"precursor": 10, "co-reactant": 100}}, "surfaces": {"Mo(110)": {"is": "bare Mo(110)", "work_function_eV": {"r²SCAN+rVV10": 4.74}}, "SnO₂": {"is": "hydroxylated rutile SnO₂(110), with 4.7 terminal OH and 4.7 bridging OH per nm²", "note": "Binding on this face changes with the number of layers. On the bare slab, split water is bound about 0.1 eV (6%) more weakly than with five or six.", "slab's_band_edges_from_the_vacuum_eV": {"r²SCAN+rVV10": {"highest_filled": -7.49, "lowest_empty": -5.2}, "HSE06-D3(BJ)": {"highest_filled": -8.39, "lowest_empty": -5.0}}}}, "precursor_on_the_clean_surfaces": {"Mo(110)": {"cell": "1.12 nm², 64 atoms before the gas, 3×3 k-points and 540 eV", "doubts": ["Some of these results are doubtful; see the notes after them."], "whole_molecule": "No adsorbed state in which it stays whole is given.", "fastest_reaction_by_r²SCAN+rVV10_at_400_C": {"equation": "MoOCl₄ → MoOCl₃* + Cl*", "doubts": ["Some of these results are doubtful; see the notes after them."], "sort": "scission of its Mo–Cl bond", "bader_charge_of_the_gas's_atoms_at_its_end_e": -2.13, "reaction_energy_eV": {"r²SCAN+rVV10": -7.1, "rev-vdW-DF2": -6.48, "optB88-vdW": -6.42, "spread": "0.68 eV (10%)"}, "vibrations": "calculated", "notes_on_the_results": {"doubts": ["No barrier was found on the path to its product, so its rate is an upper limit."]}}, "log10_rate_of_the_fastest_reaction_per_site_per_second": {"r²SCAN+rVV10": [4.2], "rev-vdW-DF2": [4.2], "optB88-vdW": [4.2]}, "other_reactions": [{"equation": "MoOCl₄ → MoCl₄* + O*", "doubts": ["Some of these results are doubtful; see the notes after them."], "r²SCAN+rVV10": {"top_eV": -6.28, "reaction_energy_eV": -8.04}, "notes_on_the_results": {"doubts": ["Its saddle is DFT's version of a proposed path's top, and wasn't joined to the reactants and the product, so a higher one may lie on the way.", "Its reaction energy is that of a lower form of the product, to which no way was calculated."]}}], "notes_on_the_results": {"doubts": ["No bound state of the whole molecule was found.", "The search for poses also met a reacted state (MoOCl₄ → MoOCl* + Cl* + Cl* + Cl*) at about -8.4 eV in r²SCAN+rVV10, below the bound molecule and every product on the surface that is given. No path to it is given, so the molecule may be held more firmly than these values and rates suggest."]}}}, "co_reactant_on_the_clean_surface": {"Mo(110)": {"cell": "1.12 nm², 64 atoms before the gas, 3×3 k-points and 510 eV", "whole_molecule": {"held_by": "2 bonds between its H and the face's Mo", "shortest_distances_Å": {"its H to the face's Mo": 1.88}, "its_most_stretched_bond": "H–H, by 17%", "binding_energy_eV": {"r²SCAN+rVV10": -0.5, "rev-vdW-DF2": -0.4, "optB88-vdW": -0.35, "spread": "0.15 eV (30%)"}, "vibrations": "calculated", "desorption": {"log10_prefactor_per_second_at_400_C": 14.4, "log10_rate_constant_per_second": {"r²SCAN+rVV10": [10.2, 11.2, 11.7], "rev-vdW-DF2": [11.1, 11.9, 12.3], "optB88-vdW": [11.6, 12.3, 12.6], "spread": [1.4, 1.1, 0.9]}}}, "fastest_reaction_by_r²SCAN+rVV10_at_400_C": {"equation": "H₂ → H* + H*", "doubts": ["Some of these results are doubtful; see the notes after them."], "sort": "scission of its H–H bond", "lengths_at_its_top_Å": {"H–H, parting": 1.06}, "bader_charge_of_the_gas's_atoms_at_its_end_e": -0.98, "barrier_eV": {"r²SCAN+rVV10": 0.05, "rev-vdW-DF2": 0.07, "optB88-vdW": 0.08, "spread": "0.03 eV"}, "top_eV": {"r²SCAN+rVV10": -0.45, "rev-vdW-DF2": -0.34, "optB88-vdW": -0.27, "spread": "0.18 eV (40%)"}, "reaction_energy_eV": {"r²SCAN+rVV10": -1.62, "rev-vdW-DF2": -1.41, "optB88-vdW": -1.33, "spread": "0.29 eV (18%)"}, "vibrations": "calculated", "log10_prefactor_per_second_at_400_C": 13.0, "notes_on_the_results": {"doubts": ["By r²SCAN+rVV10 at 400 °C its H could return within a second, so its rate holds only if that H is carried off."]}}, "log10_rate_of_the_fastest_reaction_per_site_per_second": {"r²SCAN+rVV10": [6.2, 6.2, 6.1], "rev-vdW-DF2": [6.2, 6.1, 6.0], "optB88-vdW": [6.2, 6.0, 5.9], "spread": [0.0, 0.2, 0.2]}}}, "run_times": {"about": "Measured hours of all the calculations that this pair draws on, most of which other records share. A card is a GPU.", "programs": ["dft", "dft", "PET-MAD-S 1.6.0", "simple-dftd3 1.7"], "r²SCAN+rVV10": {"core_hours": 539.86, "card_hours": 0.03}, "rev-vdW-DF2": {"core_hours": 22.24}, "optB88-vdW": {"core_hours": 25.24}, "HSE06-D3(BJ)": {"core_hours": 38.44}, "ωB97M-V": {"core_hours": 9.19}, "searches, and other runs": {"core_hours": 154.94, "card_hours": 0.08}}}